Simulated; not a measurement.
{"material": "amorphous Ta₀.₇Hf₀.₃O₂.₃₅ on monolayer MoS₂", "family": "amorphous insulators on monolayer channels", "design": {"channel": "MoS2", "host": "Ta", "guest": "Hf", "share": 0.3, "nitrogen": 0}, "what": "one cell of amorphous Ta₀.₇Hf₀.₃O₂.₃₅", "formula": "Hf9Ta20O68", "method": "Quenched from the melt with the learned potential PET-MAD, which also gave the vibrations, and relaxed with its cell in r²SCAN (our DFT code). The gap with vibrations is from one snapshot, so its difference from the gap at rest is noisy. A gap is at Γ. It passes over one filled level for every 20 anions, and up to as many empty ones that are spread over fewer than ten atoms. The optical permittivity is from r²SCAN in VASP.", "check_against_measurements": {"summary": "This method failed its check, against 20 barriers for holes by photoemission on MoS₂ and WS₂ of one or more layers. A change of insulator was 1.31 eV off (root mean square), where 0.5 was allowed and predicting no change gives 1.28. The values were 1.0 eV off, and the worst, one each of TiO₂ and ZnO, 2.5 eV. Three changes of channel on silica were 0.95 eV off, against 0.57. Six conduction edges by internal photoemission were from 0.4 eV too low to 1.4 eV too high. These figures are from before hydrogen was tethered to the anions in the melt. The channel's gap, which the barrier for electrons subtracts, is unchecked, as are the density, the permittivity and the bonds.", "properties": {}}, "caveats": ["By our own rule, a cell is partly crystallised if its cations' strongest Bragg peak is over half a perfect crystal's. Glassy ones have 0.15 to 0.4 of it, and some lie between.", "The hybrid's gaps of these glasses can miss those of real films by about 2 eV either way. Silica's is 9.9 eV against a measured 8.9 (Afanas'ev and Stesmans, 2000)."], "quench_ps": 13.8, "partly_crystallised": false, "density_g_cm3": 7.397, "optical_permittivity_zz": 3.932, "gap_ev": {"r2scan": 4.136, "hse06": 5.199, "dielectric_dependent_pbe0": 6.008, "dielectric_dependent_pbe0_with_vibrations": 5.95}, "cations": {"Hf": {"anions_around": 5.667, "median_bond_angstrom": 2.063}, "Ta": {"anions_around": 5.5, "median_bond_angstrom": 1.953}}, "largest_force_left_ev_angstrom": 0.051, "structure_from_learned_potential": {"lattice_angstrom": [[11.178, 0.0, 0.0], [0.0, 11.178, 0.0], [0.0, 0.0, 11.178]], "sites_fractional": [["Ta", 0.8841, 0.6957, 0.7213], ["O", 0.2065, 0.1627, 0.5123], ["Ta", 0.4689, 0.3671, 0.2811], ["O", 0.2922, 0.3973, 0.7714], ["O", 0.134, 0.1278, 0.8829], ["O", 0.8519, 0.8786, 0.4348], ["Ta", 0.7612, 0.3146, 0.3062], ["Hf", 0.6989, 0.448, 0.862], ["Ta", 0.302, 0.0153, 0.8918], ["Ta", 0.7087, 0.7915, 0.4601], ["Ta", 0.769, 0.0118, 0.7218], ["Ta", 0.3659, 0.3707, 0.9114], ["Ta", 0.4468, 0.9012, 0.3946], ["O", 0.2031, 0.6243, 0.8492], ["O", 0.4647, 0.0164, 0.5405], ["O", 0.629, 0.3957, 0.2127], ["O", 0.5944, 0.4193, 0.4185], ["O", 0.2386, 0.3269, 0.0326], ["Hf", 0.5493, 0.1458, 0.9192], ["O", 0.7644, 0.8471, 0.7871], ["O", 0.5227, 0.7571, 0.4704], ["O", 0.1115, 0.3924, 0.5772], ["O", 0.5451, 0.3365, 0.8858], ["O", 0.1274, 0.1249, 0.2139], ["O", 0.6258, 0.0899, 0.7795], ["O", 0.0409, 0.6068, 0.0728], ["Ta", 0.6205, 0.0934, 0.5096], ["O", 0.6672, 0.1584, 0.0505], ["O", 0.7432, 0.936, 0.0054], ["Ta", 0.715, 0.7814, 0.9434], ["O", 0.7567, 0.6276, 0.8423], ["O", 0.068, 0.3723, 0.8481], ["O", 0.9628, 0.5519, 0.7171], ["O", 0.6619, 0.193, 0.3705], ["O", 0.2099, 0.5945, 0.5838], ["Ta", 0.999, 0.919, 0.5233], ["O", 0.0875, 0.5498, 0.3265], ["O", 0.8287, 0.3316, 0.8634], ["O", 0.6786, 0.9369, 0.5871], ["O", 0.9708, 0.7573, 0.8594], ["Ta", 0.692, 0.5833, 0.1733], ["O", 0.3282, 0.0304, 0.3705], ["O", 0.8776, 0.3264, 0.4334], ["O", 0.8544, 0.0903, 0.8707], ["Hf", 0.2539, 0.1895, 0.3341], ["O", 0.8856, 0.008, 0.176], ["O", 0.6739, 0.5061, 0.0274], ["Hf", 0.202, 0.4725, 0.4412], ["O", 0.2853, 0.6866, 0.0745], ["O", 0.1037, 0.9081, 0.3892], ["O", 0.3764, 0.1957, 0.9011], ["O", 0.9665, 0.7651, 0.2532], ["O", 0.5537, 0.7564, 0.9453], ["O", 0.6642, 0.4436, 0.6838], ["O", 0.9205, 0.9923, 0.6603], ["O", 0.4591, 0.9876, 0.9321], ["O", 0.7782, 0.7016, 0.0873], ["Ta", 0.2796, 0.0182, 0.5695], ["O", 0.3242, 0.054, 0.7252], ["O", 0.1181, 0.3139, 0.3669], ["O", 0.9835, 0.0961, 0.4588], ["O", 0.383, 0.4733, 0.1929], ["Ta", 0.9717, 0.2405, 0.8365], ["O", 0.4206, 0.5289, 0.9374], ["Ta", 0.0164, 0.2512, 0.5011], ["Ta", 0.5499, 0.3963, 0.5762], ["O", 0.4286, 0.5051, 0.5863], ["O", 0.3929, 0.8209, 0.2554], ["Hf", 0.3814, 0.6975, 0.8937], ["O", 0.0965, 0.8764, 0.0773], ["O", 0.6083, 0.9543, 0.375], ["Hf", 0.3718, 0.6793, 0.5631], ["O", 0.9833, 0.7672, 0.6036], ["Hf", 0.1373, 0.4994, 0.7312], ["O", 0.9803, 0.2252, 0.6707], ["Hf", 0.1109, 0.7397, 0.9653], ["O", 0.7592, 0.6987, 0.5879], ["O", 0.319, 0.8483, 0.5111], ["Ta", 0.1503, 0.1833, 0.0468], ["O", 0.3445, 0.3552, 0.4053], ["O", 0.7505, 0.1445, 0.5988], ["O", 0.2662, 0.0619, 0.0541], ["O", 0.5343, 0.6431, 0.187], ["O", 0.9757, 0.199, 0.0243], ["O", 0.7176, 0.6867, 0.3291], ["Ta", 0.9749, 0.6075, 0.2225], ["O", 0.4156, 0.7176, 0.7258], ["O", 0.8366, 0.4969, 0.2393], ["O", 0.5244, 0.2311, 0.5741], ["Ta", 0.3702, 0.6567, 0.2141], ["Ta", 0.8215, 0.0945, 0.0493], ["Hf", 0.0362, 0.9357, 0.2268], ["O", 0.2578, 0.8497, 0.8935], ["O", 0.32, 0.6134, 0.3735], ["O", 0.1416, 0.9476, 0.6236], ["O", 0.8293, 0.2312, 0.1907], ["O", 0.4081, 0.2239, 0.2291]]}, "structure_after_r2scan": {"lattice_angstrom": [[11.543, -0.369, -0.335], [-0.369, 11.051, 0.032], [-0.335, 0.032, 11.132]], "sites_fractional": [["Ta", 0.8964, 0.6949, 0.7279], ["O", 0.236, 0.1478, 0.5287], ["Ta", 0.4698, 0.3592, 0.3185], ["O", 0.2736, 0.3843, 0.7643], ["O", 0.1, 0.1489, 0.8766], ["O", 0.8437, 0.872, 0.4353], ["Ta", 0.7504, 0.3221, 0.2971], ["Hf", 0.7113, 0.4566, 0.8659], ["Ta", 0.3415, 0.0032, 0.9081], ["Ta", 0.705, 0.7811, 0.472], ["Ta", 0.784, 0.0122, 0.7082], ["Ta", 0.3657, 0.3631, 0.896], ["Ta", 0.4376, 0.9049, 0.3932], ["O", 0.2105, 0.626, 0.8459], ["O", 0.4629, 0.0041, 0.5576], ["O", 0.6186, 0.4178, 0.2384], ["O", 0.5532, 0.4483, 0.4539], ["O", 0.2523, 0.32, 0.0187], ["Hf", 0.5672, 0.1594, 0.8698], ["O", 0.7823, 0.8517, 0.7871], ["O", 0.5244, 0.7637, 0.4701], ["O", 0.0968, 0.3962, 0.5727], ["O", 0.5462, 0.3489, 0.8243], ["O", 0.1326, 0.1168, 0.2045], ["O", 0.6308, 0.0891, 0.7303], ["O", 0.0279, 0.5997, 0.0636], ["Ta", 0.6093, 0.1012, 0.5229], ["O", 0.6774, 0.1806, 0.0045], ["O", 0.7395, 0.9464, 0.997], ["Ta", 0.7174, 0.7871, 0.9374], ["O", 0.7732, 0.634, 0.8512], ["O", 0.0672, 0.3917, 0.8578], ["O", 0.9666, 0.5526, 0.7147], ["O", 0.6341, 0.2326, 0.3792], ["O", 0.2272, 0.5813, 0.5845], ["Ta", 0.9961, 0.9195, 0.5188], ["O", 0.0844, 0.5417, 0.3181], ["O", 0.8323, 0.3443, 0.8761], ["O", 0.6799, 0.9275, 0.5798], ["O", 0.9979, 0.7603, 0.8541], ["Ta", 0.6763, 0.5901, 0.1742], ["O", 0.3145, 0.0147, 0.3751], ["O", 0.8671, 0.3347, 0.4251], ["O", 0.8477, 0.1004, 0.8611], ["Hf", 0.246, 0.1811, 0.3512], ["O", 0.8951, 0.0093, 0.1595], ["O", 0.6691, 0.4957, 0.029], ["Hf", 0.1963, 0.4673, 0.4375], ["O", 0.2741, 0.6545, 0.086], ["O", 0.0886, 0.9153, 0.384], ["O", 0.3996, 0.1923, 0.9011], ["O", 0.9616, 0.756, 0.247], ["O", 0.5617, 0.7522, 0.9238], ["O", 0.6981, 0.4524, 0.6793], ["O", 0.9286, 0.9919, 0.6583], ["O", 0.4976, 0.9972, 0.9357], ["O", 0.7654, 0.7104, 0.0877], ["Ta", 0.2853, 0.9962, 0.5757], ["O", 0.3245, 0.025, 0.7426], ["O", 0.1086, 0.2973, 0.3778], ["O", 0.9895, 0.0987, 0.468], ["O", 0.3957, 0.4627, 0.2138], ["Ta", 0.9663, 0.2573, 0.8393], ["O", 0.4223, 0.5193, 0.9353], ["Ta", 0.9936, 0.2601, 0.5019], ["Ta", 0.5531, 0.4053, 0.6168], ["O", 0.4533, 0.5235, 0.6482], ["O", 0.3989, 0.8116, 0.2533], ["Hf", 0.3865, 0.691, 0.888], ["O", 0.1081, 0.8645, 0.0808], ["O", 0.5791, 0.9981, 0.3744], ["Hf", 0.3848, 0.6727, 0.5657], ["O", 0.9746, 0.7647, 0.5989], ["Hf", 0.1346, 0.5014, 0.7282], ["O", 0.9605, 0.2433, 0.6723], ["Hf", 0.1269, 0.7268, 0.9746], ["O", 0.7564, 0.6893, 0.5958], ["O", 0.3178, 0.8318, 0.5051], ["Ta", 0.1487, 0.1824, 0.0373], ["O", 0.3285, 0.3549, 0.4165], ["O", 0.7654, 0.1379, 0.5705], ["O", 0.258, 0.0645, 0.0327], ["O", 0.5268, 0.6481, 0.1582], ["O", 0.9724, 0.2089, 0.0317], ["O", 0.7004, 0.6759, 0.3327], ["Ta", 0.9703, 0.598, 0.2139], ["O", 0.4018, 0.7428, 0.7266], ["O", 0.8279, 0.4962, 0.233], ["O", 0.5246, 0.237, 0.5795], ["Ta", 0.3743, 0.6407, 0.2175], ["Ta", 0.8217, 0.1064, 0.0425], ["Hf", 0.0354, 0.9315, 0.2144], ["O", 0.2915, 0.8373, 0.9313], ["O", 0.3238, 0.6038, 0.3784], ["O", 0.1424, 0.9291, 0.6175], ["O", 0.8012, 0.2188, 0.1915], ["O", 0.3978, 0.2126, 0.2647]]}, "run_times": ["r²SCAN and HSE06 on the channel in our DFT code, 2 runs (3 to 12 atoms): 8 to 30 s each on 16 vCPUs (AMD EPYC, Intel Xeon).", "melt, quench and vibrations of the glass with PET-MAD, 6 runs (97 atoms): 1,628 to 2,008 s each on 4 vCPUs (AMD EPYC).", "r²SCAN relaxation of the glass in our DFT code, 6 runs (97 atoms): 129 to 604 s each on 16 vCPUs (AMD EPYC, Intel Xeon).", "levels of the glass in our DFT code, once with HSE06 and twice with dielectric-dependent PBE0, 6 runs (97 atoms): 219 to 440 s each on 16 vCPUs (AMD EPYC, Intel Xeon).", "melt and quench of the film with PET-MAD, 16 runs (126 atoms): 765 to 1,824 s each on 4 vCPUs (AMD EPYC, Intel Xeon).", "relaxation of the sheet on the film with PET-MAD and D3, 16 runs (162 atoms): 427 to 564 s each on 4 vCPUs (AMD EPYC).", "r²SCAN+rVV10 relaxation of the stack in our DFT code, 16 runs (162 atoms): 81 to 314 s each on 16 vCPUs (AMD EPYC, Intel Xeon)."]}